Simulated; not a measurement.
{"formula": "Ba2SmNbO6", "space_group": "Fm-3m", "property": "surface energy and band edges", "of": {"face": "(1 1 1)", "termination": "half a plane of Sm, with Ba at 1.24 Å beneath it as cut"}, "method": {"name": "r²SCAN on a slab, with HSE06 for the band edges that are marked so", "program": "our DFT code", "known_error": "In our tests on ten faces, ionisation energies were on average 0.4 eV off in HSE06 and 0.8 in r²SCAN, and up to 1.1 and 1.7 too low (MgO), and seven faces' affinities 0.3 and 0.4 eV off on average, and up to 0.9 and 1.2; the surface energy is untested."}, "notes": ["The band edges are the crystal's own, and leave out the face's states in the gap.", "The cut leaves half of one plane on each side, and a face that ends in a whole plane can have very different values.", "The cut breaks 18.9 Ba–O (3.03 Å) and 9.4 Sm–O (2.29 Å) bonds per nm², for the two new faces together.", "The band edges leave out the 4f levels of Sm, which may really lie in the gap and set the ionisation energy or the affinity.", "The slab is bare and stoichiometric. A learned potential (PET-OMat) chose its cut and starting positions, from which r²SCAN relaxed it, with its middle held. A reconstruction may have been missed.", "The remaining notes are on the crystal's structure and ground state.", "A real form can lie above another if it is made at high pressure or temperature. DFT can also misrank two forms, as r²SCAN puts rutile above anatase, and hcp Co above bcc.", "Sm is calculated as trivalent, with its 4f electrons held in the core, so their moment and levels are left out. Its PAW file is pslibrary's, regenerated with an added f projector that was set by agreement with VASP.", "Sm's empty 4f level may really lie below the conduction band, and narrow the gap.", "The gap in r²SCAN is usually too narrow, unless a real 4f level lies inside it."], "caution": "Some of these results are doubtful; see the notes after them.", "structure": {"cell": {"a": 8.566}, "sites": [["Ba", "8c", 0.25, 0.25, 0.25], ["Sm", "4a", 0, 0, 0], ["Nb", "4b", 0.5, 0.5, 0.5], ["O", "24e", 0.2673, 0, 0]], "relaxed_in": "r²SCAN", "starting_structure": "a calculated one from the Materials Project", "slab": {"atoms": 100, "thickness_A": 24.7, "surface_cell": {"a": 6.06, "b": 10.49, "gamma": 90.0}}}, "values": {"surface_energy_J_per_m2": 1.41, "ionisation_energy_eV": 3.19, "electron_affinity_eV": -0.33, "ionisation_energy_hse06_eV": 3.75, "electron_affinity_hse06_eV": -0.72, "gap_at_face_eV": 2.13, "empty_surface_states_below_conduction_bottom_eV": 1.38, "tensile_surface_stress_averaged_over_directions_N_per_m": 1.0, "outer_atoms_move_out_from_slab_middle_A": {"Sm": -0.15}}, "ground_state": {"method": "r²SCAN", "program": "our DFT code", "energy_above_hull_meV_per_atom": 9, "magnetic_order_without_4f_moments": "none"}, "notes_on_the_results": {"notes": ["Relaxed in a learned potential, the crystal itself gains a little by distorting, which may have lowered this surface energy by up to 0.07 J/m².", "The lowest of the face's empty states lies only 1.05 eV under the vacuum level, and so may reach well outside the face.", "The remaining notes are on the crystal's structure and ground state.", "The crystal lies 9 meV per atom above another structure of this formula, one built by analogy with a form of Ba₂NdNbO₆, in space group C2/m."]}, "run_times": {"this_property": ["The learned potential PET-OMat, first guess at the structure, which DFT may not use (10 atoms): 8 s on 4 vCPUs (AMD EPYC).", "The learned potential PET-OMat, screening and relaxations of candidate slabs, 3 runs (at most 128 atoms): from 69 s (1 face) to 4.1 min (7 faces) on 16 vCPUs, summing to 9.1 min.", "Our DFT code, r²SCAN single point, 7 runs (cell with vacuum): from 15 s (40 atoms, 12 k-points) to 65 s (100 atoms, 8 k-points) on 16 vCPUs (AMD EPYC), summing to 3.1 min.", "Our DFT code, r²SCAN single point, 6 runs: from 11 s (10 atoms, 96 k-points) to 36 s (40 atoms, 4 k-points, cell with vacuum) on 4 vCPUs (AMD EPYC), summing to 2.2 min.", "Our DFT code, r²SCAN relaxation in a fixed cell, 6 runs (cell with vacuum): from 15 s (30 atoms, 9 k-points, 5 steps) to 1.8 min (100 atoms, 6 k-points, 10 steps) on 16 vCPUs (AMD EPYC), summing to 3.9 min.", "Our DFT code, r²SCAN single point with band energies, 3 runs (cell with vacuum): from 26 s (50 atoms, 16 k-points, bands at 10 k-points) to 1.7 min (100 atoms, 8 k-points, bands at 14 k-points) on 16 vCPUs (AMD EPYC), summing to 3.1 min.", "Our DFT code, r²SCAN single point with band energies, 2 runs (10 atoms, bands at 1 k-point): 7 s (3×3×3 k-mesh) and 7 s (4×4×4 k-mesh) on 4 vCPUs (AMD EPYC).", "Our DFT code, HSE06 single point, 4 runs: from 11 s (10 atoms, 3×3×3 k-mesh) to 34 min (60 atoms, 4 k-points, cell with vacuum) on 16 vCPUs (AMD EPYC), summing to 50 min.", "Together these used 19 vCPU-hours.", "These runs were for 3 cuts of its faces together."]}}